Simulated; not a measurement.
{"property": "adsorption energy", "adsorbate": "H2O2", "adsorbate_name": "hydrogen peroxide", "adsorbate_formula": "H2O2", "surface": "bare hexagonal La₂O₃(0001)", "series": ["Adsorption of oxidants on bare hexagonal La₂O₃(0001), changing the oxidant", "Adsorption of H2O2 on bare oxides, changing the oxide"], "definition": "The energy of the slab with one adsorbate, less those of the relaxed clean slab and the free adsorbate, so that a negative one means binding. It has no zero-point, thermal or spin–orbit term.", "method": "Plane-wave PAW DFT, with a dipole correction and Gaussian smearing of 0.01 eV, extrapolated to none. r²SCAN+rVV10 relaxed the slabs at a cutoff of 570 eV with the Γ point. rev-vdW-DF2, RPBE-D3, HSE06-D3 and ωB97M-V are self-consistent single points on those structures, at 510 eV (570 for ωB97M-V). D3 is the dftd3 library's, with zero damping for RPBE and Becke–Johnson damping for HSE06. The free adsorbate is in a box, at Γ. The DFT code's cutoffs are the middle of a smooth edge, and its single points have its search for lower electronic states. The slab's runs have no spin, and that with the adsorbate was tested for a magnetic state.", "slab": "The slab was cut from the bulk crystal, with 2 layers of five planes, of which the lowest is held. Its back is bare and relaxed. Its cell has 54 O and 36 La, and one adsorbate on one side, which is 0.83 per nm².", "search": "The learned potential PET-MAD with D3 proposed poses from 80 starts and 48 further moves, and a second search proposed other sites for a product. DFT took a few steps in 13 trials, and went on to relax 7. The search was for the whole molecule, and didn't look for its reactions, whose products may lie much lower. Starts were put in contact, so a barrier may lie between the gas and a structure here.", "known_errors": "Against 25 measured energies of small molecules on bare MgO, TiO₂ and ZnO, r²SCAN+rVV10 passed our check. It missed them by 0.12 eV on average (20% of their mean), always binding too strongly, and changes between like cases by 0.08 eV (23%). The other methods' errors in the energies were 9% in rev-vdW-DF2, 17% in RPBE-D3, 24% in HSE06-D3 and 19% in ωB97M-V. In 76 adsorptions of molecules on silicon and, less often, its oxide and nitride, mostly weak ones, the mean differences from our values corrected to CCSD(T) were 8% (0.05 eV) for r²SCAN+rVV10, 10% for rev-vdW-DF2, 12% for ωB97M-V, 15% for RPBE-D3 and 17% for HSE06-D3. In 70 random cases, two searches that were at least as thorough as this one differed by over 0.05 eV in five (by up to 1.2 eV, or about 50%), and in a sixth only one of them found a minimum with the molecule whole. So a lower structure is missed in a few per cent or more. In 25 cases, 1.3 to 2 times the area moved the energy by 0.02 eV on average (1%), and 0.19 at most. In 27 cases on nine crystalline faces, a slab half as thick again moved it by 0.01 eV on average (1%) and 0.08 at most, but on rutile TiO₂(110) the thickness moved it by up to 0.3 eV (12%).", "adsorption_energy_eV": {"r²SCAN+rVV10": -1.02, "rev-vdW-DF2": -0.86, "RPBE-D3": -0.62, "HSE06-D3": -0.94, "ωB97M-V": -0.88}, "agreement": "The 5 functionals agree on the sign. They span 0.40 eV, or 39% of r²SCAN+rVV10's value.", "lower_product_from_another_start": {"about": "So in r²SCAN+rVV10 the whole adsorbate is at best metastable. The barrier to this wasn't calculated and may be high, and other products may lie lower.", "binding": "It is split into 2 × OH (bonded to the surface's La). Within the adsorbate 1 O–O bond opened. Within the slab 1 La–O bond opened and 1 La–O and 1 O–O bonds formed.", "energy_from_the_same_zero_eV": {"r²SCAN+rVV10": -1.84, "rev-vdW-DF2": -1.62, "RPBE-D3": -1.36, "HSE06-D3": -1.73, "ωB97M-V": -1.81}}, "log10_of_the_desorption_rate_per_s": {"about": "Only an estimate, which takes the binding energy for the barrier. Its prefactor of 1e15 per second is assumed, and could be off by two or three powers of ten. Each 0.1 eV of error in the energy is about another, and r²SCAN+rVV10 mostly binds too strongly, so the true rate is probably higher, and may lie outside the range. A reaction may come first.", "150 °C": {"r²SCAN+rVV10": 3, "range_over_the_functionals": [3, 8]}, "300 °C": {"r²SCAN+rVV10": 6, "range_over_the_functionals": [6, 10]}}, "in_r²SCAN+rVV10": {"geometry": {"about": "A bond here is a distance within 0.4 Å of the sum of two covalent radii, or 0.3 Å with H.", "binding": "2 of its O are each bonded to 1 La of the surface; 1 of its H is bonded to 1 La of the surface. It donates 2 hydrogen bonds.", "bonds_to_the_surface": {"adsorbate O (which had bonds to 1 H and 1 O) to surface La (which had bonds to 6 O)": {"ang": [2.71, 3.07], "bond_index_ICOBI": [0.22, 0.07]}, "adsorbate H (which had bonds to 1 O) to surface La (which had bonds to 6 O)": {"ang": [2.58], "bond_index_ICOBI": [0.02]}}, "hydrogen_bonds_ang": [{"adsorbate O–H···O": 1.56}, {"adsorbate O–H···O": 1.64}], "height_of_its_lowest_O_over_the_outermost_O_ang": 1.7, "its_most_changed_bonds_free_and_adsorbed_ang": {"O–H": [[0.965, 1.022], [0.966, 1.012]], "O–O": [[1.451, 1.463]]}, "largest_move_in_the_slab_but_for_H_ang": {"O": 0.14}, "shortest_distance_to_its_periodic_images_ang": 9.49}, "parts_of_the_energy_eV": {"straining_the_slab": 0.15, "straining_the_adsorbate": 0.13, "joining_the_two_in_those_shapes": -1.3}, "rVV10's_term_within_the_whole_eV": -0.18, "bader_charges_e": {"net_on_the_adsorbate's_atoms": -0.11, "at_its_closest_bonds_before_and_after": {"adsorbate H (which had bonds to 1 O)": [0.57, 0.61], "adsorbate O (which had bonds to 1 H and 1 O)": [-0.57, -0.65], "surface La (which had bonds to 6 O)": [2.09, 2.1]}}, "dipole_of_the_free_adsorbate_debye": 1.75, "shift_of_the_vacuum_level_on_adsorption_eV": 0.49, "vibrations": {"about": "Harmonic and unscaled. The slab is fixed. Modes against the surface are rough, and those under 100 cm⁻¹ aren't listed.", "free_per_cm": [3758, 3757, 1439, 1333, 942, 377], "adsorbed_per_cm": [2854, 2686, 1649, 1510, 1016, 924, 847, 285, 234, 153, 138], "change_of_zero_point_energy_on_adsorption_eV": 0.05}, "structure": {"about": "In Å, from the slab's nearest atom, with z along the outward normal.", "cell_ang": [[11.786, 0.0, 0.0], [-5.893, 10.207, 0.0], [0.0, 0.0, 27.0]], "adsorbate": ["O -1.12 -1.19 1.90", "O -0.31 -2.37 1.63", "H -0.57 -0.53 1.36", "H -1.02 -2.96 1.22"], "nearest_atoms_of_the_slab": ["O 0.00 0.00 0.00", "O -1.99 -3.58 0.04", "La -2.02 -1.26 -0.65", "La -0.01 -4.71 -0.71", "O 1.96 -3.57 -0.18", "La 1.89 -1.28 -0.59", "La -0.02 2.20 -0.71", "O -0.06 -2.33 -2.12", "O -3.98 -0.12 -0.13", "La -3.94 -4.65 -0.65"]}}, "orbital_levels_from_the_vacuum_eV": {"about": "A thin slab's edges differ from a thick crystal's, and may be those of either face. An empty level within 1.2 eV of the vacuum is left out.", "r²SCAN+rVV10": {"clean_slab_over_the_whole_zone": {"highest_filled": -5.74, "lowest_empty": -1.34}, "free_adsorbate": {"highest_filled": -6.84}, "clean_slab_on_the_mesh": {"highest_filled": -5.81, "lowest_empty": -1.34}, "with_the_adsorbate_on_the_mesh": {"highest_filled": -6.25, "lowest_empty": -1.84, "shares_of_those_on_the_adsorbate": [0.27, 0.01]}}, "HSE06": {"clean_slab_over_the_whole_zone": {"highest_filled": -6.36}, "free_adsorbate": {"highest_filled": -7.98}, "clean_slab_on_the_mesh": {"highest_filled": -6.44}, "with_the_adsorbate_on_the_mesh": {"highest_filled": -6.94, "lowest_empty": -1.53, "shares_of_those_on_the_adsorbate": [0.03, 0.01]}}}, "runs_below": "They are those on the slab with its adsorbate, and any that ran out of memory. The references' had like inputs, and are left out with their warnings. The first steps were stopped after six on purpose, which the DFT code can call a failure.", "run_times": ["search for poses with the learned potential PET-MAD-S 1.6.0 and D3 (94 atoms): 1,215 s on 16 vCPUs (AMD EPYC).", "r²SCAN+rVV10 first steps from several poses in the DFT code, 4 runs (94 atoms): 114 to 313 s each on 8 vCPUs (AMD EPYC, Intel Xeon).", "r²SCAN+rVV10 relaxation, 7 runs (94 atoms): 66 to 568 s each on 8 vCPUs (AMD EPYC, Intel Xeon).", "relaxations with a learned potential, and not DFT (94 atoms): 15 s on one shared H100.", "r²SCAN+rVV10 forces at displaced structures, for vibrations, in the DFT code (94 atoms): 878 s on 8 vCPUs (Intel Xeon).", "r²SCAN+rVV10 single point, 2 runs (94 atoms): 230 to 285 s each on 8 vCPUs (Intel Xeon).", "rev-vdW-DF2 and RPBE single points, 2 runs (94 atoms): 42 to 158 s each on 8 vCPUs (AMD EPYC, Intel Xeon).", "HSE06 single point, 2 runs (94 atoms): 713 to 1,302 s each on 8 vCPUs (Intel Xeon).", "ωB97M-V single point, 2 runs (94 atoms): 1,066 to 2,330 s each on 8 vCPUs (AMD EPYC, Intel Xeon)."]}